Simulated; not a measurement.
{"formula": "NaPa(AsO4)2", "space_group": "I-4m2", "property": "refractive index and optical absorption", "method": {"name": "r²SCAN by independent particles, moved to HSE06's gap, without excitons, local fields, phonons or spin–orbit coupling", "program": "dft", "known_error": "In our tests on 54 crystals with direct gaps over 1.2 eV, it missed the refractive index measured below the gap by 3% on average, while Abbe numbers were about a quarter too high, and absorption near the edge was often only half the measured."}, "notes": ["The onsets share the error of HSE06's gap. In our three tests on gaps that end in an empty f level, HSE06 without spin–orbit coupling lay 0 to 1.1 eV above the measured optical gap.", "Coordinates of k are in the reciprocal axes of the conventional cell.", "The remaining notes are on the crystal's structure and ground state.", "Few compounds of Pa have been made, so a missing competing phase is likelier than usual.", "Where empty 5f levels set the gap, that in r²SCAN can be far narrower than a hybrid functional's, and we haven't tested it against measurement.", "With spin–orbit coupling a gap in r²SCAN is usually too narrow, so it needn't be nearer the real one than the gap without."], "caution": "Some of these results are doubtful; see the notes after them.", "structure": {"cell": {"a": 7.062, "c": 6.266}, "sites": [["Na", "2a", 0, 0, 0], ["Pa", "2c", 0, 0.5, 0.25], ["As", "2b", 0, 0, 0.5], ["As", "2d", 0, 0.5, 0.75], ["O", "8i", 0.191, 0, 0.6615], ["O", "8i", 0.3216, 0, 0.0699]], "relaxed_in": "r²SCAN", "starting_structure": "a calculated one from the Alexandria database"}, "values": {"refractive_index_at_long_wavelengths": 1.89, "electronic_permittivity": 3.59, "refractive_index_at_589_nm": 1.94, "refractive_index_at_589_nm_by_polarisation": {"across c": 1.89, "along c": 2.03}, "birefringence_at_long_wavelengths": 0.133, "birefringence_at_589_nm": 0.146, "abbe_number": 28, "onset_of_direct_absorption_at_1_per_μm_eV": 4.74, "onset_above_band_gap_eV": 0.08, "onset_of_direct_absorption_at_10_per_μm_eV": 4.8, "direct_absorption_at_589_nm_per_μm": 0, "efficiency_of_an_ideal_solar_cell_0.5_μm_thick_by_direct_absorption_percent": 0.0}, "ground_state": {"method": "r²SCAN", "program": "dft", "energy_above_hull_meV_per_atom": 0, "magnetic_order": "none"}, "notes_on_the_results": {"notes": ["Every transition is moved up by 1.38 eV, which makes the least direct gap 4.74 eV, as in HSE06. The band gap in HSE06 is 4.66 eV, and without phonons nothing is absorbed between the two.", "The transition across r²SCAN's least direct gap, at a point near k = (0, 0, 0.35), is weak: its Kane energy 2|p|²/m is 0.19 eV, as a mean over polarisations (0.00 across c and 0.56 along c). That is summed over the 2 transitions within about 0.03 eV of the lowest. No transition at that point up to 3.0 eV higher has a mean Kane energy of 1 eV. But absorption is strong just above that gap, so the transition across the least direct gap doesn't describe the edge.", "The polarisations' onsets lie close together: their spread, from where one reaches 1 per μm to where all do, is 0.03 eV.", "Up to 12 eV, the mean ε₂, smoothed by 0.1 eV, has peaks of 5.2 at 5.5 eV, 1.7 at 6.9 eV, 3.4 at 9.0 eV and 3.7 at 10.3 eV.", "Local fields, which are strong in a molecule or a molecular ion, would lower the index most along its bonds, and can halve the birefringence. If p, d or f levels of Pa form a band edge, spin–orbit coupling mixes them, which can brighten a weak or forbidden transition, though not one that parity forbids. r²SCAN misplaces the f levels of Pa, so the transitions from or to them are unreliable.", "Spin–orbit coupling, which is left out, narrows the least direct gap by 0.16 eV, and may move the onsets by as much."]}, "run_times": {"this_property": ["HSE06 single point with band energies (12 atoms, 32 k-points, bands at 2 k-points): 36 s on 16 vCPUs (Intel Xeon).", "r²SCAN single point with independent-particle optics (12 atoms, 5×5×5 k-mesh, 97 bands, k·p interpolation between the k-points): 47 s on 4 vCPUs (Intel Xeon).", "r²SCAN single point with independent-particle optics (12 atoms, 5×5×5 k-mesh, 1 k-point for the optics, 31 empty bands): 24 s on 4 vCPUs (Intel Xeon).", "Together these used 14 vCPU-minutes."]}}